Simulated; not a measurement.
{"formula": "Sc5Si3", "space_group": "I4/mcm", "property": "Bader charges", "method": {"name": "r²SCAN, with Bader's analysis of the density", "program": "our DFT code", "known_error": "In our tests on over 100 crystals, our DFT code's and VASP's mean charges of an element differed by 0.01 e in the median, and by about 0.3 e at most, in perchlorates, where our DFT code's match a calculation with all the electrons."}, "notes": ["Sites are numbered by element in the order of the structure's list, and are given only where an element's atoms differ by 0.05 e or more.", "A Bader charge is not an oxidation state: in a salt it's usually smaller, and in an alloy it also counts how the atoms share the space.", "Our own script averages the atoms' charges, and gives any maximum of the density on a bond between two like atoms of a non-metal or metalloid to those atoms.", "Electrons between the atoms, as in an electride, count as an atom's unless the density has a maximum there."], "caution": "The crystal's structure or ground state is in some doubt; see the notes after the results.", "structure": {"cell": {"a": 7.074, "c": 12.517}, "sites": [["Sc", "4c", 0, 0, 0], ["Sc", "16l", 0.167, 0.667, 0.146], ["Si", "4a", 0, 0, 0.25], ["Si", "8h", 0.3719, 0.8719, 0]], "relaxed_in": "r²SCAN", "starting_structure": "a calculated one from the Alexandria database"}, "values": {"mean_charges_e": {"Sc": 1.35, "Si": -2.19}, "charges_of_unlike_sites_e": {"Sc1": 1.42, "Sc2": 1.33, "Si1": -2.49, "Si2": -2.04}, "mean_basin_volumes_Å3": {"Sc": 13.1, "Si": 29.8}, "electrons_outside_the_atoms_per_formula_unit": 0.17}, "ground_state": {"method": "r²SCAN", "program": "our DFT code", "energy_above_hull_meV_per_atom": 66, "magnetic_order": "ferromagnetic"}, "notes_on_the_results": {"notes": ["The density has maxima away from the nuclei, whose 0.17 electrons per formula unit belong to no atom.", "The remaining notes are on the crystal's structure and ground state.", "The crystal lies 66 meV per atom above another structure of this formula, one from the Materials Project in space group P6_3/mcm.", "DFT often gives a metal weak moments that the real one lacks, so this one's may not be real."]}, "run_times": {"this_property": ["Our DFT code, r²SCAN single point with Bader charges (16 atoms, 288 k-points, spin-polarised): 31 s on 16 vCPUs (AMD EPYC)."]}}